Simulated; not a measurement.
{"property": "binding of a point defect to a dislocation", "host": "SiC", "host_structure": "zinc-blende", "dislocation": "perfect screw dislocation", "burgers_vector": "1/2⟨110⟩, 3.08 Å long", "line": "⟨110⟩", "form": "glide set, reconstructed with a double period, which in r²SCAN lies 0.05 eV/Å above the lowest form found", "defect": "P in place of Si", "series": ["Substitutes for Si, and its vacancy, at the perfect screw dislocation (glide set) in 3C-SiC, by defect", "P in place of Si at the dislocations of 3C-SiC, by dislocation"], "definition": "The defect's energy in the perfect crystal less that at its best place found at the core, each over the same cell without it, so that a positive value means attraction. The defect is defined by the atoms added and removed, and may take any shape. The main value has the Fermi level at the middle of each method's own gap, and on each side the charge that HSE06 makes stable there, among those found. The cores' own bands keep their filling.", "cell": "A periodic cell of 576 atoms, 12.3 Å long along the line, has two straight dislocations of opposite sign. Each lies 15 Å from the nearest other, and the cell was strained to cancel its mean stress, except along the line. They were begun undissociated, and the cell is too small for widely split partials. One dislocation takes the defect.", "method": "Plane-wave PAW DFT in our DFT code, at 0 K, with no vibrations or spin–orbit coupling. Every run has a cutoff of 330 eV (the middle of its fade, and below the program's default for many elements) and Gaussian smearing of 0.01 eV. r²SCAN relaxed the structures, at its own lattice. The values in HSE06 and a dielectric-dependent r²SCAN hybrid (15.3% exact exchange, which is 1/ε∞ in r²SCAN) are single points on those. Each supercell's energy follows our DFT code's search for lower electronic states, magnetic ones included. The reference is a perfect supercell of 576 atoms with the same length along the line. Forces are under 0.02 eV/Å, at the k-point (¼, ¼, ¼). Charged cells have Kumagai and Oba's correction, with r²SCAN's static permittivity (a mean of 9.8), and the two cells are aligned by the potential at the atoms farthest from the cores. A charge counts only where our own test finds its carriers bound to the defect, and not spread through the cell or along a core. A carrier that only a hybrid's own relaxation would trap is missed.", "search": "At the core the learned potential PET-MAD made 62 relaxations, from unlike sites and from random leaps. At each charge of the main search another learned potential relaxed 41 starts. DFT relaxed 21 structures: the lowest of those and some sites picked for their strain or bonding, and at other charges its own lowest and some with a bond opened. The perfect crystal was searched likewise, with 3 in DFT.", "known_errors": "This kind of calculation missed its small check against measurements. In Si, r²SCAN binds neutral O 44% and neutral B 90% more strongly than measured, and neutral Au 53% more weakly, though measurements average over sites. A weaker check of sites, mostly against images of nitride alloys, passed with 9 of 10: in eight cases in GaN, AlN and diamond (four from one experiment) r²SCAN puts the solute on the observed side of the core, as its size alone would, and in GaN it picks the dislocation that gathers more Al, but not the one that gathers more Mg. Binding energies in other hosts, and the charge levels, are unchecked. In 15 repeats, a cell with 1.8 times the atoms changed r²SCAN's binding by 0.025 eV (3%) on average, and by up to 0.08 eV (20%) for a charged dopant in GaAs. In 5, a longer line changed it by 0.016 eV (1%) on average. In 29 random cases, two searches from different seeds, one twice as wide and neither with exchanges of atoms, gave main values within 0.05 eV in 25. For a vacancy and an interstitial in SiC they differed by 0.6 and 0.7 eV (19 and 66%). In 6 cases the energy at some charge differed by over 0.1 eV, so the other charges and the levels are less sure. On 67 bindings in 14 semiconductors, r²SCAN in VASP differed by 0.024 eV (2%) on average, and at most by 0.18 eV (43%), for Cu in InP. That leaves out five in which VASP ended in another spin state, and those in which it gave no value. In 58 tests of r²SCAN, PBEsol and RPBE on small cells, these settings gave forces within 0.5% of those at 600 eV with the default cores.", "charge": {"at_the_core": 1, "in_the_perfect_crystal": 1}, "binding_energy_eV": {"r²SCAN": 0.54, "HSE06": 0.49, "dielectric-dependent r²SCAN hybrid": 0.55}, "agreement": "All find attraction. They span 0.06 eV, or 11% of their mean size.", "by_charge": {"+1": {"r²SCAN at the core": "3 C at 1.80–1.84 Å, 0.0 μB", "r²SCAN in the perfect crystal": "4 C at 1.82 Å, 0.0 μB", "binding_eV": {"r²SCAN": 0.54, "HSE06": 0.49}}, "0": {"r²SCAN at the core": "3 C + 1 Si at 1.69–2.42 Å, 1.0 μB, but not stable while the clean core is neutral, so the core itself may hold these carriers", "r²SCAN in the perfect crystal": "leaves electrons in a band"}, "−1": {"r²SCAN at the core": "3 C + 1 Si at 1.67–2.38 Å, 0.0 μB, but not stable while the clean core is neutral, so the core itself may hold these carriers", "r²SCAN in the perfect crystal": "leaves electrons in a band"}, "−3": {"r²SCAN at the core": "leaves electrons in a band", "r²SCAN in the perfect crystal": "not calculated"}}, "charge_levels": {"about": "Transitions between the charges that count, in eV above the perfect crystal's valence edge, so with no shallow, hydrogen-like ones. HSE06 has only the charges that r²SCAN makes stable, or nearly so, in or near its gap, at the core or in the crystal. The core's are given only within the window in which the clean core stays neutral, as judged by the clean array's bands and by opening a bond to trap two carriers.", "r²SCAN": {"crystal's_gap": 1.72, "in_the_perfect_crystal": "none found", "window": [0.28, 1.72], "at_the_core": "none found", "binding_eV_with_the_Fermi_level_at_the_window's_ends": [0.54, 0.55]}, "HSE06": {"crystal's_gap": 2.23, "in_the_perfect_crystal": "none found", "window": [0.49, 2.23], "at_the_core": "none found", "binding_eV_with_the_Fermi_level_at_the_window's_ends": [0.49, 0.49]}}, "by_place": {"about": "r²SCAN's binding at each unlike place that it relaxed, with the charge +1 there and in the perfect crystal.", "columns": ["x from the core's middle (Å)", "y", "the clean site's volume (% over the crystal's)", "nearest atoms", "binding (eV)"], "rows": [[-0.8, 0.6, 17.9, "3 C at 1.80–1.84 Å", 0.54], [-0.8, 0.6, 18.1, "3 C at 1.80–1.83 Å", 0.54], [0.4, -2.2, 0.7, "4 C at 1.77–1.90 Å", 0.12], [-3.4, 0.5, -2.3, "4 C at 1.79–1.86 Å", 0.05], [7.6, -7.1, 0.3, "4 C at 1.82–1.83 Å", 0.02, "between the dislocations"], [3.1, -2.2, 0.5, "4 C at 1.82–1.84 Å", 0.0]]}, "structures_in_r²SCAN": {"about": "Of the main states. Atoms are given in Å from the guest, with z along the line, and at the core y normal to {111}. The crystal's nearest neighbours are 1.89 Å apart. A Löwdin charge depends on its basis, and suits only a comparison of the two places.", "clean_core": {"period_ang": 6.16, "in_6.16_ang_of_line": {"rings_of_3_4_5_or_7_atoms": {"5": 4, "7": 8}, "atoms_without_their_four_usual_neighbours": {"C bonded to 1 C and 3 Si": 2, "Si bonded to 3 C and 1 Si": 2}}, "shortest_and_longest_bonds_ang": {"Si–C": [1.82, 2.04], "C–C": [1.68, 1.68], "Si–Si": [2.52, 2.52]}, "least_and_greatest_bond_angle_deg": [89, 128]}, "at_the_core": {"ang_from_the_core's_middle": 1.0, "clean_site's_Voronoi_volume_percent_over_the_crystal's": 17.9, "clean_site's_neighbours": {"C": 3, "Si": 1}, "electron's_potential_energy_at_the_clean_site_over_the_far_atoms'_eV": 0.23, "nearest_atoms": "3 C at 1.80–1.84 Å", "ang_off_its_site": 0.01, "host_atoms_that_moved_over_0.3_bonds": 0, "Lowdin_charge_e": 0.89, "moment_added_to_the_cell_muB": 0.0, "charge_correction_eV": 0.09, "atoms": ["P 0.00 0.00 0.00", "C 1.25 -0.87 -0.96", "C -1.67 -0.69 -0.02", "C 0.05 1.76 -0.52", "Si 0.00 0.04 2.59", "Si -0.86 2.50 1.04", "Si 2.93 -0.17 -0.08", "Si -2.62 -0.05 1.49", "Si -2.56 -0.05 -1.63", "Si -1.54 -2.60 0.41", "Si 1.19 -2.74 -0.63", "C 1.27 -0.87 -2.64", "C 0.07 1.88 2.52", "Si 1.88 2.36 -0.96", "Si -0.84 2.43 -2.05", "C 2.81 1.69 0.45"]}, "in_the_perfect_crystal": {"nearest_atoms": "4 C at 1.82 Å", "ang_off_its_site": 0.0, "host_atoms_that_moved_over_0.3_bonds": 0, "Lowdin_charge_e": 1.29, "moment_added_to_the_cell_muB": 0.0, "charge_correction_eV": 0.09, "atoms": ["P 0.00 0.00 0.00", "C -1.72 -0.61 0.00", "C 0.00 1.82 0.00", "C 0.86 -0.61 -1.49", "C 0.86 -0.61 1.49", "Si -2.67 0.01 -1.56", "Si -2.67 0.01 1.56", "Si -0.90 2.51 -1.56", "Si -0.90 2.51 1.56", "Si 2.68 0.01 -1.53", "Si 0.88 -2.53 -1.53", "Si 2.68 0.01 1.53", "Si 0.88 -2.53 1.53", "Si -1.77 -2.53 0.00", "Si 1.80 2.51 0.00", "Si -0.02 0.01 -3.09", "Si -0.02 0.01 3.09"]}}, "run_times": ["r²SCAN relaxation of the host alone in the dipole's cell, with a search for lower electronic states, in our DFT code (576 atoms): 334 s on 16 vCPUs (AMD EPYC).", "a search of a defect's sites and shapes, with the learned potential PET-MAD, 2 runs (576 atoms): 169 to 354 s each on 16 vCPUs (AMD EPYC).", "r²SCAN relaxation of the defect in the dipole's cell, with a search for lower electronic states, in our DFT code, 13 runs (576 atoms): 271 to 1,075 s each on 16 vCPUs (AMD EPYC).", "relaxations with a learned potential, and not DFT, 7 runs (576 atoms): 5 to 8 s each on one shared H100.", "r²SCAN relaxation of the defect in the dipole's cell, with a search for lower electronic states, in our DFT code, 8 runs (576 atoms): 20 to 126 s each on one H100.", "r²SCAN relaxation of the host after the guest has left, in the dipole's cell, with a search for lower electronic states, in our DFT code (576 atoms): 331 s on 16 vCPUs (AMD EPYC).", "r²SCAN relaxation of the host after the guest has left, in the dipole's cell, with a search for lower electronic states, in our DFT code (576 atoms): 22 s on one H100.", "HSE06 single point of the defect in the dipole's cell, with a search for lower electronic states, in our DFT code, 2 runs (576 atoms): 27 to 31 s each on one H200.", "HSE06 single point of the host alone in the dipole's cell, with a search for lower electronic states, in our DFT code (576 atoms): 31 s on one H100.", "HSE06 single point of the defect in the dipole's cell, with a search for lower electronic states, in our DFT code (576 atoms): 33 s on one H100.", "r²SCAN relaxation of carriers that the clean core traps, in the dipole's cell, with a search for lower electronic states, in our DFT code, 4 runs (576 atoms): 308 to 1,838 s each on 16 vCPUs (AMD EPYC).", "HSE06 single point of carriers that the clean core traps, in the dipole's cell, with a search for lower electronic states, in our DFT code (576 atoms): 28 s on one H200.", "HSE06 single point of carriers that the clean core traps, in the dipole's cell, with a search for lower electronic states, in our DFT code (576 atoms): 31 s on one H100.", "dielectric-dependent r²SCAN hybrid single point of the defect in the dipole's cell, with a search for lower electronic states, in our DFT code (576 atoms): 44 s on one H200.", "dielectric-dependent r²SCAN hybrid single point of the host alone in the dipole's cell, with a search for lower electronic states, in our DFT code (576 atoms): 40 s on one H200.", "r²SCAN relaxation of the host alone in the perfect supercell, with a search for lower electronic states, in our DFT code (576 atoms): 245 s on 16 vCPUs (AMD EPYC).", "r²SCAN relaxation of the defect in the perfect supercell, with a search for lower electronic states, in our DFT code, 3 runs (576 atoms): 295 to 770 s each on 16 vCPUs (AMD EPYC).", "HSE06 single point of the defect in the perfect supercell, with a search for lower electronic states, in our DFT code (576 atoms): 29 s on one H200.", "HSE06 single point of the host alone in the perfect supercell, with a search for lower electronic states, in our DFT code (576 atoms): 29 s on one H200.", "dielectric-dependent r²SCAN hybrid single point of the defect in the perfect supercell, with a search for lower electronic states, in our DFT code (576 atoms): 37 s on one H200.", "dielectric-dependent r²SCAN hybrid single point of the host alone in the perfect supercell, with a search for lower electronic states, in our DFT code (576 atoms): 36 s on one H200."]}